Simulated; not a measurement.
{"formula": "ZnScGaO4", "space_group": "Imma", "property": "phonon spectrum", "method": {"name": "harmonic phonons by finite displacements in r²SCAN", "program": "The DFT code for the forces and phonopy 4.13 for the interpolation, with our own scripts for the force constants and sums", "known_error": "In our tests of r²SCAN on insulators without moments, the highest optical frequency at Γ, without any longitudinal shift, was typically 1.3% from the measured one (91 crystals) and the entropy at 298 K 1.2% (62), with nine in ten within about 6 and 4%, but one soft polar mode was 30% too low."}, "notes": ["The force constants are from frozen waves at 5 distinct wavevectors, on a superlattice that is at least 11 Å across.", "The LO–TO splitting is from Born charges and ε∞ found by perturbation theory with r²SCAN.", "The optical frequencies at Γ are without the shift of the longitudinal modes.", "The sums over the modes are given whether or not the crystal survives to each temperature, and leave out anharmonicity and thermal expansion.", "An instability between the calculated wavevectors could be missed, as could a weak one to a uniform strain.", "The Debye temperature is that of a Debye spectrum with the same mean frequency, and can lie far from the usual one, which rests on the sound waves.", "The dispersion's lines are in the reciprocal axes of the conventional cell, and run from Γ up to the wave that doubles the primitive cell. A point with * is interpolated, which is least sure for the lowest branches, and can make a real mode imaginary. At ζ = 0 the longitudinal modes have their shift for that direction.", "Wavevectors q are in the reciprocal axes of the conventional cell.", "The remaining notes are on the crystal's structure and ground state.", "The gap in r²SCAN is typically 20 to 30% too narrow, by our tests."], "values": {"has_imaginary_modes": false, "highest_frequency_cm-1": 689, "optical_frequencies_at_gamma_cm-1": [115, 116, 120, 158, 161, 173, 174, 174, 186, 224, 226, 306, 306, 324, 325, 325, 339, 347, 356, 358, 373, 392, 402, 410, 418, 429, 456, 456, 487, 495, 500, 506, 537, 538, 563, 574, 598, 636, 671], "highest_longitudinal_frequency_at_gamma_cm-1": 689, "frequencies_at_zone_boundary_cm-1": {"q = (0, 1/2, 1/2)": [90, 93, 115, 120, 125, 142, 155, 165, 174, 190, 203, 243, 247, 263, 295, 308, 309, 320, 330, 342, 346, 357, 380, 388, 391, 418, 428, 435, 448, 471, 478, 492, 507, 514, 530, 537, 540, 564, 628, 636, 645, 662], "q = (1/2, 0, 1/2)": [91, 94, 105, 112, 122, 150, 153, 173, 191, 192, 210, 216, 228, 257, 262, 298, 322, 324, 335, 342, 355, 369, 372, 379, 392, 419, 435, 436, 454, 471, 476, 484, 513, 516, 524, 541, 548, 579, 594, 603, 660, 684], "q = (0, 0, 1)": [113, 114, 115, 123, 144, 158, 159, 170, 173, 198, 221, 239, 239, 252, 261, 289, 298, 307, 323, 356, 357, 384, 393, 401, 406, 407, 413, 454, 454, 471, 497, 502, 511, 517, 525, 545, 561, 574, 602, 608, 628, 660], "q = (1/2, 1/2, 0)": [114, 114, 117, 117, 150, 150, 170, 170, 183, 183, 219, 219, 266, 266, 268, 268, 315, 315, 341, 341, 372, 372, 386, 386, 403, 403, 448, 448, 454, 454, 495, 495, 508, 508, 549, 549, 553, 553, 624, 624, 634, 634]}, "dispersion_cm-1": {"(ζ, 0, 0)": {"ζ = 0": [0, 0, 0, 115, 116, 120, 158, 161, 173, 174, 174, 186, 224, 226, 306, 306, 325, 325, 339, 346, 347, 356, 373, 392, 394, 410, 418, 429, 456, 456, 459, 487, 495, 500, 506, 537, 563, 574, 598, 636, 671, 689], "ζ = 1/2*": [70, 107, 125, 127, 141, 152, 155, 160, 165, 186, 201, 212, 219, 246, 295, 306, 312, 321, 337, 338, 360, 373, 375, 382, 404, 430, 431, 434, 440, 469, 474, 499, 500, 507, 521, 546, 556, 583, 589, 609, 660, 678], "ζ = 1": [113, 114, 115, 123, 144, 158, 159, 170, 173, 198, 221, 239, 239, 252, 261, 289, 298, 307, 323, 356, 357, 384, 393, 401, 406, 407, 413, 454, 454, 471, 497, 502, 511, 517, 525, 545, 561, 574, 602, 608, 628, 660]}, "(0, ζ, 0)": {"ζ = 0": [0, 0, 0, 115, 117, 120, 161, 164, 173, 174, 174, 186, 224, 226, 306, 306, 324, 325, 335, 339, 347, 358, 373, 392, 392, 402, 418, 429, 456, 456, 487, 495, 500, 502, 537, 538, 563, 574, 598, 636, 664, 671], "ζ = 1/2*": [90, 111, 120, 125, 135, 139, 155, 163, 175, 184, 192, 217, 249, 266, 292, 305, 318, 327, 334, 348, 359, 359, 366, 397, 397, 409, 414, 438, 450, 472, 473, 485, 519, 525, 526, 528, 544, 576, 623, 639, 641, 656], "ζ = 1": [113, 114, 115, 123, 144, 158, 159, 170, 173, 198, 221, 239, 239, 252, 261, 289, 298, 307, 323, 356, 357, 384, 393, 401, 406, 407, 413, 454, 454, 471, 497, 502, 511, 517, 525, 545, 561, 574, 602, 608, 628, 660]}, "(0, 0, ζ)": {"ζ = 0": [0, 0, 0, 115, 116, 120, 158, 161, 173, 174, 176, 186, 225, 226, 306, 306, 324, 325, 339, 347, 351, 356, 358, 392, 402, 410, 418, 429, 442, 456, 487, 495, 500, 506, 514, 538, 563, 574, 598, 636, 668, 671], "ζ = 1/2*": [75, 77, 119, 124, 126, 140, 154, 154, 178, 182, 185, 201, 216, 245, 300, 308, 316, 331, 332, 334, 353, 368, 382, 397, 401, 405, 427, 430, 457, 462, 493, 496, 497, 504, 528, 530, 560, 589, 589, 629, 645, 667], "ζ = 1": [113, 114, 115, 123, 144, 158, 159, 170, 173, 198, 221, 239, 239, 252, 261, 289, 298, 307, 323, 356, 357, 384, 393, 401, 406, 407, 413, 454, 454, 471, 497, 502, 511, 517, 525, 545, 561, 574, 602, 608, 628, 660]}}, "density_of_states": {"bin_width_cm-1": 40, "percent_of_modes": [0, 1, 5, 10, 9, 5, 4, 6, 10, 7, 8, 6, 9, 7, 3, 5, 4, 0]}, "mean_frequency_cm-1": 358, "mean_frequency_by_element_cm-1": {"Zn": 178, "Sc": 297, "Ga": 222, "O": 451}, "debye_temperature_of_the_mean_frequency_K": 686, "widest_gap_cm-1": 0, "zero_point_energy_meV_per_atom": 66.5, "vibrational_free_energy_meV_per_atom": {"50 K": 66, "100 K": 65, "200 K": 58, "298 K": 43, "600 K": -39, "1000 K": -203}, "vibrational_entropy_J_per_K_mol_atoms": {"50 K": 0.8, "100 K": 3.7, "200 K": 11.2, "298 K": 18.0, "600 K": 33.1, "1000 K": 45.2}, "isochoric_heat_capacity_J_per_K_mol_atoms": {"50 K": 2.1, "100 K": 6.9, "200 K": 14.9, "298 K": 19.1, "600 K": 23.2, "1000 K": 24.3}, "isochoric_specific_heat_at_298_K_J_per_g_K": 0.549, "mean_on_site_force_constant_N_per_m": {"Zn": 148, "Sc": 289, "Ga": 250, "O": 207}, "rms_displacement_along_one_axis_at_298_K_Å": {"Zn": 0.075, "Sc": 0.069, "Ga": 0.066, "O": 0.07}, "rms_displacement_along_one_axis_at_0_K_Å": {"Zn": 0.041, "Sc": 0.041, "Ga": 0.037, "O": 0.052}, "rms_displacement_by_axis_at_298_K_Å": {"Zn": {"a": 0.069, "b": 0.081, "c": 0.074}, "Sc": {"a": 0.073, "b": 0.061, "c": 0.071}, "Ga": {"a": 0.062, "b": 0.072, "c": 0.065}, "O": {"a": 0.069, "b": 0.071, "c": 0.07}}}, "structure": {"cell": {"a": 5.967, "b": 6.118, "c": 8.51}, "sites": [["Zn", "4e", 0, 0.25, 0.6225], ["Sc", "4a", 0, 0, 0], ["Ga", "4c", 0.25, 0.25, 0.25], ["O", "8h", 0, 0.0276, 0.2472], ["O", "8i", 0.2352, 0.25, 0.0148]], "relaxed_in": "r²SCAN", "starting_structure": "a calculated one from the Alexandria database"}, "ground_state": {"method": "r²SCAN", "program": "dft", "energy_above_hull_meV_per_atom": 54, "magnetic_order": "none"}, "notes_on_the_results": {"notes": ["The zone's boundary is listed only where a wave doubles the cell. The softest mode there has 44% of its kinetic energy on Ga, 20% on O, 19% on Zn and 17% on Sc, and moves the atoms mostly along a. Sc moves furthest.", "The spectrum has no gap wider than 6 cm⁻¹."]}, "run_times": {"this_property": ["r²SCAN single point, 19 runs (14 atoms, 128 k-points): 22 to 47 s each on 4 vCPUs (Intel Xeon), summing to 9.8 min.", "r²SCAN single point, 46 runs (28 atoms, 64 k-points): 17 to 45 s each on 16 vCPUs, summing to 21 min.", "r²SCAN DFPT permittivity and Born charges with their ground state (14 atoms, 4×4×4 k-mesh, further k-points of its own for the field's response): 18 s on 16 vCPUs (Intel Xeon).", "phonopy, phonon spectrum and thermal properties from given force constants (14 atoms): 6 s on 4 vCPUs (AMD EPYC).", "phonopy, phonon density of states from given force constants (14 atoms): 4 s on 4 vCPUs (AMD EPYC).", "phonopy, phonon dispersion from given force constants (14 atoms): 2 s on 4 vCPUs (AMD EPYC).", "Together these used 6.3 vCPU-hours."]}}